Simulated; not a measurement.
{"formula": "Ba2CuF6", "space_group": "Cmce", "property": "magnetic ground state among collinear orders", "method": {"name": "r²SCAN", "program": "dft", "known_error": "On insulators without a U in our tests, it told rightly whether a magnet has a net moment or is an antiferromagnet in 124 of 135, missed measured ordered moments by 0.4 μB on average, and gave an order to 9 of 22 that really have none. Its competing phases and elements may have used any of our builds. Put on one zero, their energies agreed within 0.13 meV per atom in nine of ten, but about one magnetic run in fifty ended in another state."}, "notes": ["The moments are spins alone, and a site's is that within a sphere whose radius is about 0.4 of its atom's shortest bond.", "A label such as F1 counts that element's sites, in the structure's order."], "caution": "Some of these results are doubtful; see the notes after them.", "structure": {"cell": {"a": 15.785, "b": 5.831, "c": 5.925}, "sites": [["Ba", "8d", 0.35, 0, 0], ["Cu", "4a", 0, 0, 0], ["F", "8d", 0.1188, 0, 0], ["F", "8e", 0.25, 0.248, 0.25], ["F", "8f", 0, 0.2156, 0.6687]], "relaxed_in": "r²SCAN", "starting_structure": "a calculated one from the Alexandria database"}, "values": {"magnetic_order": "ferromagnetic", "kind_of_order_is_decided_in_this_method": false, "net_moment_μB_per_formula_unit": 1.0, "magnetisation_T": 0.085, "site_moments_μB": {"Cu": 0.76, "F1": 0.06, "F3": 0.06}, "list_of_orders": [{"order": "parallel spins", "energy_meV_per_magnetic_atom": 0}, {"order": "spins opposed in none of the Cu–Cu pairs at 4.16 Å and all at 8.41 Å", "energy_meV_per_magnetic_atom": 0.0}, {"order": "spins opposed in 1/4 of the Cu–Cu pairs at 4.16 Å and 1/4 at 8.41 Å", "energy_meV_per_magnetic_atom": 3.6}, {"order": "spins opposed in half of the Cu–Cu pairs at 4.16 Å and half at 8.41 Å", "energy_meV_per_magnetic_atom": 7.0}, {"order": "spins opposed in all of the Cu–Cu pairs at 4.16 Å and none at 8.41 Å", "energy_meV_per_magnetic_atom": 14.5}]}, "ground_state": {"method": "r²SCAN", "program": "dft", "energy_above_hull_meV_per_atom": 0}, "notes_on_the_results": {"notes": ["By their coarse meshes of k-points, the list's energies can be several meV off.", "The magnetic order is undecided, since the lowest states are too close to rank with confidence. One of them has opposed spins and no net moment, and the values are for another. The pairs that F bridges at over 140° are Cu–F–Cu at 4.16 Å (154°).", "This is the lowest state found from ten collinear starts. The list's distances and energies, per Cu, are from rougher runs with fewer k-points, on the structure relaxed from parallel spins. With the full k-points, and relaxed only where that promised a gain, the best other state lies within 0.1 meV per Cu of it. The list leaves out further states, from +7.0 up.", "Without a U, the gap in r²SCAN of a compound with moments on an open d shell can be several times too narrow."]}}